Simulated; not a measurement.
{"series": "surface segregation, as the crystal changes (dopant: Pb; face: (110); cover: H)", "what_changes": "the crystal", "about": "These values are gathered from the members' own records, and the series may have further members that aren't given here. A pair of members is compared in the methods that have both. The methods disagree on it if two put it in opposite orders, each by more than any stated margin, and it's otherwise too close to tell if one is within that margin. Signs are counted likewise. A percentage is null where the mean size is within the margin. Agreement between methods doesn't show that they're right.", "quantities": [{"quantity": "the segregation energy from a deep layer to the lowest site in the outermost layer of the atoms that it replaces, with any cover left in place, in eV", "methods_and_checks": ["Plane-wave PAW DFT on slabs in the DFT code, with no zero-point terms. The structures were relaxed with r²SCAN+rVV10, and any other method is a single point on those. This sort of step missed our check against measurements. Against 6 measured segregation enthalpies on Si(001) and Ge(001), r²SCAN+rVV10 was off by 0.29 eV on average (53% of their mean size), and too low in 4. On the same structures the error was 0.30 eV (53%) in HSE06-D3(BJ), 0.26 eV (47%) in rev-vdW-DF2, 0.28 eV (51%) in RPBE. Of 9 differences over 0.3 eV between those cases, r²SCAN+rVV10 had the right sign in 8, and was off by 0.39 eV (72%) on average. The references are all one laboratory's, from growth that may not have reached equilibrium, and no compound was checked. RPBE has no dispersion term, so can put a state that dispersion binds, as it does a large adsorbed molecule, far too high. The methods' agreement is therefore also counted without it. "], "members": [{"member": "Ge", "r²SCAN+rVV10": 0.13, "HSE06-D3(BJ)": 0.18, "rev-vdW-DF2": 0.08, "RPBE": 0.08, "ωB97M-V": 0.14}, {"member": "Si", "r²SCAN+rVV10": 0.11, "HSE06-D3(BJ)": 0.17, "rev-vdW-DF2": 0.06, "RPBE": 0.06, "ωB97M-V": 0.14}], "agreement": {"margin": 0.03, "all methods but RPBE": {"on_each_member's_sign": {"agree": 2, "disagree": 0}, "on_each_pair's_order": {"agree": 0, "disagree": 0, "too_close_to_tell": 1}}, "all methods": {"on_each_member's_sign": {"agree": 2, "disagree": 0}, "on_each_pair's_order": {"agree": 0, "disagree": 0, "too_close_to_tell": 1}}, "HSE06-D3(BJ) against r²SCAN+rVV10": {"on_each_member's_sign": {"agree": 2, "disagree": 0}, "on_each_pair's_order": {"agree": 0, "disagree": 0, "too_close_to_tell": 1}, "mean_difference": 0.055, "mean_absolute_difference_as_percent_of_the_mean_size": 45.8, "mean_absolute_difference_in_changes_between_members_as_percent_of_their_mean_size": null}, "rev-vdW-DF2 against r²SCAN+rVV10": {"on_each_member's_sign": {"agree": 2, "disagree": 0}, "on_each_pair's_order": {"agree": 0, "disagree": 0, "too_close_to_tell": 1}, "mean_difference": -0.05, "mean_absolute_difference_as_percent_of_the_mean_size": 41.7, "mean_absolute_difference_in_changes_between_members_as_percent_of_their_mean_size": null}, "ωB97M-V against r²SCAN+rVV10": {"on_each_member's_sign": {"agree": 2, "disagree": 0}, "on_each_pair's_order": {"agree": 0, "disagree": 0, "too_close_to_tell": 1}, "mean_difference": 0.02, "mean_absolute_difference_as_percent_of_the_mean_size": 16.7, "mean_absolute_difference_in_changes_between_members_as_percent_of_their_mean_size": null}, "RPBE against r²SCAN+rVV10": {"on_each_member's_sign": {"agree": 2, "disagree": 0}, "on_each_pair's_order": {"agree": 0, "disagree": 0, "too_close_to_tell": 1}, "mean_difference": -0.05, "mean_absolute_difference_as_percent_of_the_mean_size": 41.7, "mean_absolute_difference_in_changes_between_members_as_percent_of_their_mean_size": null}}}, {"quantity": "the segregation energy from a deep layer to the lowest site in the second outermost layer of the atoms that it replaces, with any cover left in place, in eV", "methods_and_checks": ["Plane-wave PAW DFT on slabs in the DFT code, with no zero-point terms. The structures were relaxed with r²SCAN+rVV10, and any other method is a single point on those. This sort of step missed our check against measurements. Against 6 measured segregation enthalpies on Si(001) and Ge(001), r²SCAN+rVV10 was off by 0.29 eV on average (53% of their mean size), and too low in 4. On the same structures the error was 0.30 eV (53%) in HSE06-D3(BJ), 0.26 eV (47%) in rev-vdW-DF2, 0.28 eV (51%) in RPBE. Of 9 differences over 0.3 eV between those cases, r²SCAN+rVV10 had the right sign in 8, and was off by 0.39 eV (72%) on average. The references are all one laboratory's, from growth that may not have reached equilibrium, and no compound was checked. RPBE has no dispersion term, so can put a state that dispersion binds, as it does a large adsorbed molecule, far too high. The methods' agreement is therefore also counted without it. "], "members": [{"member": "Ge", "r²SCAN+rVV10": -0.08, "HSE06-D3(BJ)": -0.05, "rev-vdW-DF2": -0.09, "RPBE": -0.1, "ωB97M-V": -0.08}, {"member": "Si", "r²SCAN+rVV10": -0.14, "HSE06-D3(BJ)": -0.09, "rev-vdW-DF2": -0.16, "RPBE": -0.16, "ωB97M-V": -0.14}], "agreement": {"margin": 0.03, "all methods but RPBE": {"on_each_member's_sign": {"agree": 2, "disagree": 0}, "on_each_pair's_order": {"agree": 1, "disagree": 0}}, "all methods": {"on_each_member's_sign": {"agree": 2, "disagree": 0}, "on_each_pair's_order": {"agree": 1, "disagree": 0}}, "HSE06-D3(BJ) against r²SCAN+rVV10": {"on_each_member's_sign": {"agree": 2, "disagree": 0}, "on_each_pair's_order": {"agree": 1, "disagree": 0}, "mean_difference": 0.04, "mean_absolute_difference_as_percent_of_the_mean_size": 36.4, "mean_absolute_difference_in_changes_between_members_as_percent_of_their_mean_size": 33.3}, "rev-vdW-DF2 against r²SCAN+rVV10": {"on_each_member's_sign": {"agree": 2, "disagree": 0}, "on_each_pair's_order": {"agree": 1, "disagree": 0}, "mean_difference": -0.015, "mean_absolute_difference_as_percent_of_the_mean_size": 13.6, "mean_absolute_difference_in_changes_between_members_as_percent_of_their_mean_size": 16.7}, "ωB97M-V against r²SCAN+rVV10": {"on_each_member's_sign": {"agree": 2, "disagree": 0}, "on_each_pair's_order": {"agree": 1, "disagree": 0}, "mean_difference": 0.0, "mean_absolute_difference_as_percent_of_the_mean_size": 0.0, "mean_absolute_difference_in_changes_between_members_as_percent_of_their_mean_size": 0.0}, "RPBE against r²SCAN+rVV10": {"on_each_member's_sign": {"agree": 2, "disagree": 0}, "on_each_pair's_order": {"agree": 1, "disagree": 0}, "mean_difference": -0.02, "mean_absolute_difference_as_percent_of_the_mean_size": 18.2, "mean_absolute_difference_in_changes_between_members_as_percent_of_their_mean_size": 0.0}}}]}